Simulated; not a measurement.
{"formula": "CoRhF6", "space_group": "C2", "property": "effective masses", "method": {"name": "r²SCAN+U without spin–orbit coupling or phonons, as the bare bands' conductivity masses, averaged over each edge's carriers at 300 K", "program": "The DFT code and BoltzTraP2 26.3.1"}, "notes": ["A carrier's mass is the harmonic mean over directions.", "The distance to the next band is the least at one k-point, among the states within 0.1 eV of the edge.", "A density-of-states mass is that of one band with both spins which would hold as many carriers.", "The moments are held in their order, which a real crystal may have lost at 300 K. Another order, even of nearly the same energy, can halve or double a heavy mass.", "These masses can depend strongly on the U, and with the same U two codes differed by a quarter in one of our tests. Real carriers in such a crystal may hop as small polarons, which are left out.", "Coordinates of k are in the reciprocal axes of the conventional cell.", "The remaining notes are on the crystal's structure and ground state.", "The crystal's structure is within 0.1 Å of space group P312.", "r²SCAN+U can choose the wrong magnetic order, or give one to a crystal that really has none.", "With a U, an order of the d orbitals can distort a crystal far more than it really does."], "caution": "Some of these results are doubtful; see the notes after them.", "structure": {"cell": {"a": 4.835, "b": 8.394, "c": 4.635, "beta": 90.15}, "sites": [["Co", "2a", 0, 0, 0], ["Rh", "2b", 0, 0.6669, 0.5], ["F", "4c", 0.1551, 0.829, 0.2585], ["F", "4c", 0.1587, 0.508, 0.2545], ["F", "4c", 0.1741, 0.167, 0.2508]], "relaxed_in": "r²SCAN+U (U = 2.3 eV on Co)", "starting_structure": "a calculated one from the Alexandria database"}, "values": {"electron_mass_mₑ": 3.7, "electron_masses_by_direction_mₑ": {"along b": 3.0, "at 5° from [10−1]": 3.0, "at 8° from [101]": 6.8}, "electron_density_of_states_mass_mₑ": 2.1, "effective_density_of_conduction_states_at_300_K_per_cm3": 7.7e+19, "conduction_bottom_at": "zone-boundary point k = (0, 1, 0)", "distance_to_the_next_conduction_band_of_its_spin_eV": 2.26, "distance_to_the_conduction_bottom_of_the_other_spin_eV": 2.1, "hole_mass_mₑ": 7.2, "hole_masses_by_direction_mₑ": {"at 8° from [101]": 3.8, "along b": 9.9, "at 5° from [10−1]": 19}, "hole_density_of_states_mass_mₑ": 8.8, "effective_density_of_valence_states_at_300_K_per_cm3": 6.6e+20, "valence_top_at": "near k = (0.1, 0, −0.4)", "distance_to_the_next_valence_band_of_its_spin_eV": 0.03, "distance_to_the_valence_top_of_the_other_spin_eV": 0.25}, "ground_state": {"method": "r²SCAN+U", "program": "dft", "energy_above_hull_meV_per_atom": 10, "magnetic_order": "ferromagnetic"}, "notes_on_the_results": {"notes": ["HSE06 puts the conduction bottom at Γ, so the electrons' masses may differ from these.", "HSE06 puts the valence top at zone-boundary point k = (0, 0, 0.5), so the holes' masses may differ from these.", "The gap of these bands, 0.12 eV, is well under HSE06's, 0.97, but HSE06 can overstate the gaps of such compounds, so either may be the nearer.", "The real crystal may be a metal, without these band edges.", "The remaining notes are on the crystal's structure and ground state.", "The crystal's relaxation began in space group P312 with 8 atoms in the primitive cell, and didn't keep that symmetry.", "Another structure of this formula, one built by analogy with a form of NiRhF₆, in space group P-1, lies 8 meV per atom below the crystal.", "The crystal has moments on Rh, which has no U, and in our tests on such compounds so narrow a gap in r²SCAN+U was typically a seventh of HSE06's.", "The ground state leaves out spin–orbit coupling, which is strong on Rh, and can change or remove the moments, and with them the order and any gap."], "on_the_method": {"known_error": "We have no test on magnets or on bands as narrow as its electrons' and holes', whose masses depend strongly on the functional and the U, and whose real carriers often hop as small polarons."}}, "run_times": {"this_property": ["r²SCAN+U single point with band energies, 6 runs (8 atoms, 448 k-points, spin-polarised): from 12 s (bands at 1 k-point) to 27 s (bands at 320 k-points) on 16 vCPUs (AMD EPYC), summing to 2.0 min.", "BoltzTraP2, band interpolation and Boltzmann transport (8 atoms, 6 bands, 572 irreducible k-points): 11 s on 4 vCPUs (Intel Xeon).", "Together these used 32 vCPU-minutes."]}}